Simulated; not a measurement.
{"formula": "C6H3CsN2O6", "space_group": "P-1", "property": "Seebeck coefficient against doping and temperature", "of": {"carriers": "electrons"}, "method": {"name": "Boltzmann equation at a constant relaxation time, on r²SCAN's bands with spin–orbit coupling and without rVV10", "program": "The DFT code and BoltzTraP2 26.3.1", "known_error": "In our only tests with gaps over 1 eV in r²SCAN, on three oxides and TiCoSb, whose gaps reach 2.2 eV, it fell short of all 14 measured coefficients, typically by a third. Our checks add no k-points between the lines that a note describes, so a value can occasionally be off by several times what they show, above all where many bands cross near an edge, as in a supercell."}, "notes": ["Each mass is that of one parabolic band with as many electrons and the same conductivity or Seebeck coefficient.", "The values without an axis are for grains of all orientations side by side. In so low a symmetry the axes are the conductivity's principal ones, which are found anew at each doping and temperature.", "While one sign of carrier conducts, the coefficient depends on how the relaxation time changes with energy, and not on its length. The second set of values has scattering in proportion to the density of states, which in doped crystals missed measurements by more, nearly always falling short, and sometimes had the wrong sign.", "The highest power factor is sought among the dopings of 10¹⁷ to 10²¹ per cm³ that give the coefficient the carriers' own sign, and leave the Fermi level within 0.5 eV of the gap.", "Doping only moves the Fermi level in the static crystal's bands, which is crude at 10²¹ per cm³. Phonon drag and polarons are left out, and whether the crystal can be so doped or so heated isn't calculated.", "The remaining notes are on the crystal's structure and ground state.", "The gap in r²SCAN+rVV10 is typically 20 to 30% too narrow, by our tests."], "caution": "The crystal's structure or ground state is in some doubt; see the notes after the results.", "structure": {"cell": {"a": 6.763, "b": 7.523, "c": 9.287, "alpha": 92, "beta": 112.87, "gamma": 106.3}, "sites": [["Cs", "2i", 0.2164, 0.1225, 0.4013], ["C", "2i", 0.2116, 0.3797, 0.7914], ["C", "2i", 0.2149, 0.3481, 0.9434], ["C", "2i", 0.2427, 0.5756, 0.7654], ["C", "2i", 0.2527, 0.4861, 0.0599], ["C", "2i", 0.2708, 0.7133, 0.88], ["C", "2i", 0.2783, 0.6741, 0.0265], ["O", "2i", 0.1864, 0.2478, 0.6937], ["O", "2i", 0.2623, 0.4429, 0.2003], ["O", "2i", 0.2646, 0.8011, 0.6063], ["O", "2i", 0.2621, 0.5274, 0.525], ["O", "2i", 0.3039, 0.9762, 0.1009], ["O", "2i", 0.3341, 0.7899, 0.2756], ["N", "2i", 0.2554, 0.6367, 0.6243], ["N", "2i", 0.308, 0.8206, 0.1378], ["H", "2i", 0.1955, 0.2062, 0.9685], ["H", "2i", 0.2925, 0.5614, 0.2674], ["H", "2i", 0.2961, 0.8563, 0.8583]], "relaxed_in": "r²SCAN+rVV10", "starting_structure": "a measured one from the Crystallography Open Database"}, "values": {"net_doping_per_cm3": [1e+18, 1e+19, 1e+20, 1e+21], "seebeck_coefficient_microvolt_per_K": {"300 K": [-673, -475, -279, -94], "600 K": [-719, -520, -322, -115], "900 K": [-731, -534, -335, -125]}, "seebeck_coefficient_with_scattering_by_density_of_states_microvolt_per_K": {"300 K": [-623, -425, -230, -64], "600 K": [-695, -497, -299, -104], "900 K": [-720, -524, -325, -122]}, "seebeck_coefficient_by_axis_microvolt_per_K": {"best conducting": {"300 K": [-681, -483, -287, -101], "600 K": [-724, -525, -326, -119], "900 K": [-735, -537, -338, -128]}, "second": {"300 K": [-645, -447, -250, -56], "600 K": [-691, -493, -293, -85], "900 K": [-706, -510, -311, -100]}, "third": {"300 K": [-658, -460, -262, -82], "600 K": [-717, -518, -320, -121], "900 K": [-715, -540, -342, -137]}}, "conductivity_over_relaxation_time_1e18_per_ohm_m_s": {"300 K": [0.0078, 0.077, 0.75, 5.9], "600 K": [0.0051, 0.051, 0.5, 4.1], "900 K": [0.0038, 0.037, 0.37, 3.0]}, "conductivity_over_relaxation_time_by_axis_1e18_per_ohm_m_s": {"best conducting": {"300 K": [0.018, 0.18, 1.7, 15], "600 K": [0.012, 0.12, 1.2, 10], "900 K": [0.0093, 0.092, 0.91, 7.6]}, "second": {"300 K": [0.0042, 0.041, 0.39, 2.4], "600 K": [0.0022, 0.022, 0.21, 1.5], "900 K": [0.0014, 0.014, 0.14, 1.0]}, "third": {"300 K": [0.0013, 0.013, 0.12, 0.82], "600 K": [0.00078, 0.0078, 0.076, 0.61], "900 K": [0.00058, 0.0058, 0.057, 0.47]}}, "undoped_seebeck_coefficient_microvolt_per_K": {"900 K": -257}, "undoped_seebeck_coefficient_with_scattering_by_density_of_states_microvolt_per_K": {"900 K": -266}, "undoped_seebeck_coefficient_by_axis_microvolt_per_K": {"best conducting": {"900 K": -762}, "second": {"900 K": 732}, "third": {"900 K": -144}}, "undoped_conductivity_over_relaxation_time_1e18_per_ohm_m_s": {"900 K": 0.00023}, "undoped_conductivity_over_relaxation_time_by_axis_1e18_per_ohm_m_s": {"best conducting": {"900 K": 0.0004}, "second": {"900 K": 0.00019}, "third": {"900 K": 9.8e-05}}, "undoped_carriers_of_each_sign_per_cm3": {"900 K": 3.9e+16}, "fermi_level_above_the_conduction_band_bottom_eV": {"300 K": [-0.15, -0.09, -0.02, 0.06], "600 K": [-0.35, -0.23, -0.1, 0.03], "900 K": [-0.56, -0.38, -0.2, 0.0]}, "conductivity_mass_in_electron_masses": {"300 K": [3.6, 3.6, 3.7, 4.7], "600 K": [5.5, 5.5, 5.6, 6.9], "900 K": [7.5, 7.5, 7.7, 9.3]}, "seebeck_mass_in_electron_masses": {"300 K": [4.0, 4.0, 4.0, 3.3], "600 K": [2.9, 2.9, 2.8, 2.1], "900 K": [2.1, 2.1, 2.1, 1.6]}, "highest_power_factor_over_relaxation_time_1e10_W_per_m_K2_s": {"300 K": 7.7, "600 K": 7.5, "900 K": 6.2}, "doping_at_that_power_factor_per_cm3": {"300 K": 4e+20, "600 K": 4e+20, "900 K": 4e+20}, "seebeck_coefficient_at_that_power_factor_microvolt_per_K": {"300 K": -175, "600 K": -197, "900 K": -202}, "gap_of_these_bands_eV": 1.63}, "ground_state": {"method": "r²SCAN+rVV10", "program": "dft", "energy_above_hull_meV_per_atom": 514, "magnetic_order": "none"}, "notes_on_the_results": {"notes": ["The bands have a gap of 1.63 eV, against a gap of 1.63 eV without spin–orbit coupling.", "Within 0.3 eV of their bottom, the conduction bands have minima at the zone-boundary point k = (0.5, 0, 0) (one valley). Here k is in the reciprocal axes of the conventional cell. Valleys with a barrier of under 15 meV between them count as one. Where two bands cross, the interpolation can make the crossing look like a valley.", "The sums count the calculated bands' states within 1.2 eV of the band edges, with BoltzTraP2's limit on the Fermi function's argument (fd._FD_XMAX) set to 60. For the second set, our script finds the mean squared velocity at each energy in bins of 0.005 meV, on up to eight randomly shifted k-meshes.", "BoltzTraP2 interpolated the bands from 1,090 k-points that symmetry leaves distinct, and misses further points near the edges by about 1 meV. The crystal's lattice planes lie up to 8.4 Å apart, so each k-point near a band edge was put on a line of 16 across the zone, at right angles to those planes. As a check, the sums were repeated with lines of half as many, and with a Fourier series that is smoother from one line to the next, each time with other random shifts. That changes the given tables of Seebeck coefficients and conductivities by 1% or less, with a coefficient's size taken as at least 86 μV/K and at most 500.", "The undoped values hang on the gap, and the coefficient above all on the assumption that electrons and holes have the same relaxation time. At 900 K they hold only for a perfect crystal, since a real one's defects can outnumber so few carriers. At 300 and 600 K so few carriers cross the gap that they aren't given.", "The remaining notes are on the crystal's structure and ground state.", "Its volume ends 6% smaller than in the measured structure from which it began."]}, "run_times": {"this_property": ["r²SCAN single point, 2 runs (36 atoms): 8 s (24 k-points) and 17 s (100 k-points) on 16 vCPUs (AMD EPYC).", "r²SCAN single point with band energies, 2 runs (36 atoms, 24 k-points): 15 s (bands at 44 k-points) and 18 s (bands at 94 k-points) on 16 vCPUs (AMD EPYC).", "r²SCAN+SOC single point with band energies, 2 runs (36 atoms, 24 k-points): 28 s (bands at 51 k-points) and 96 s (bands at 121 k-points) on 16 vCPUs.", "r²SCAN+SOC single point with band energies, 5 runs (36 atoms, 24 k-points): from 3.3 min to 5.7 min (both of those: bands at 193 k-points) on 16 vCPUs (Intel Xeon), summing to 23 min.", "BoltzTraP2, band interpolation and Boltzmann transport, 3 runs (36 atoms, 10 bands): from 11 s (546 irreducible k-points) to 15 s (1,090 irreducible k-points) on 4 vCPUs (AMD EPYC), summing to 40 s.", "BoltzTraP2, band interpolation and search for valleys (36 atoms, 10 bands, 132 irreducible k-points): 2 s on 4 vCPUs (Intel Xeon).", "Together these used 7.1 vCPU-hours."]}}